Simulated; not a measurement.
{"formula": "SrGa4O7", "space_group": "C2/c", "property": "refractive index and optical absorption", "method": {"name": "r²SCAN by independent particles, moved to HSE06's gap, without excitons, local fields, phonons or spin–orbit coupling", "program": "dft", "known_error": "In our tests on 54 crystals with direct gaps over 1.2 eV, it missed the refractive index measured below the gap by 3% on average, while Abbe numbers were about a quarter too high, and absorption near the edge was often only half the measured."}, "notes": ["The remaining notes are on the crystal's structure and ground state.", "The gap in r²SCAN is typically 20 to 30% too narrow, by our tests."], "values": {"refractive_index_at_long_wavelengths": 1.71, "electronic_permittivity": 2.94, "refractive_index_at_589_nm": 1.74, "refractive_index_at_589_nm_by_polarisation": {"at 16° from a": 1.73, "along b": 1.74, "at 32° from c": 1.75}, "birefringence_at_long_wavelengths": 0.023, "birefringence_at_589_nm": 0.025, "abbe_number": 42, "onset_of_direct_absorption_at_1_per_μm_eV": 4.56, "onset_above_band_gap_eV": 0.19, "onset_of_direct_absorption_at_10_per_μm_eV": 5.46, "direct_absorption_at_589_nm_per_μm": 0, "efficiency_of_an_ideal_solar_cell_0.5_μm_thick_by_direct_absorption_percent": 0.0}, "structure": {"cell": {"a": 13.488, "b": 9.214, "c": 5.712, "beta": 105.81}, "sites": [["Sr", "4e", 0, 0.1869, 0.25], ["Ga", "8f", 0.1195, 0.4396, 0.7595], ["Ga", "8f", 0.1684, 0.0881, 0.7971], ["O", "4e", 0, 0.4651, 0.25], ["O", "8f", 0.1163, 0.0456, 0.053], ["O", "8f", 0.1205, 0.2576, 0.6466], ["O", "8f", 0.1887, 0.4375, 0.0946]], "relaxed_in": "r²SCAN", "starting_structure": "a measured one from the Crystallography Open Database"}, "ground_state": {"method": "r²SCAN", "program": "dft", "energy_above_hull_meV_per_atom": 4, "magnetic_order": "none"}, "notes_on_the_results": {"notes": ["Every transition is moved up by 1.15 eV, which makes the least direct gap 4.37 eV, as in HSE06. That is also its band gap.", "The transition across r²SCAN's least direct gap, at Γ, is weak: its Kane energy 2|p|²/m is 0.84 eV, as a mean over polarisations. The first transition at that point whose mean Kane energy is 1 eV or more lies 0.50 eV higher.", "Some polarisation reaches 1 per μm at 4.39 eV, and at 5.00 eV all of them do, a spread of 0.61 eV.", "Up to 11 eV, the mean ε₂, smoothed, has a peak of 2.9 at 10.2 eV.", "The onsets share the error of HSE06's gap. In our tests on crystals other than halides to which it gave 4 to 6 eV, HSE06 missed 14 measured band gaps by 0.4 eV on average, nearly always too narrow, and 28 edges of absorption by as much, either way."]}, "run_times": {"this_property": ["HSE06 single point with band energies (24 atoms, 18 k-points, bands at 1 k-point): 72 s on 16 vCPUs (Intel Xeon).", "r²SCAN single point with independent-particle optics, 2 runs (24 atoms, 60 k-points): 30 s (1 k-point for the optics, 48 empty bands) and 14 min (83 empty bands) on 4 vCPUs (AMD EPYC).", "Together these used 78 vCPU-minutes."]}}